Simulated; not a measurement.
{"formula": "CuScO2", "space_group": "R-3m", "property": "point defect", "of": {"defect": "Mg on Sc's site"}, "method": {"name": "r²SCAN supercell at one k-point, searched from several starting structures in PBEsol, relaxed in VASP, given its energies by single points in our DFT code, corrected for its size, and set against HSE06's band edges", "program": "VASP 6.6.1 for the supercells' structures, with our DFT code for their energies, our DFT code for the band edges and the permittivity, and pydefect 0.10.1 for the correction", "known_error": "Twenty-four acceptors' levels were 0.26 eV from measured ones on average, and mostly too deep; formation energies were 0.5 eV off for Schottky and Frenkel pairs, nearly all in halides, and a like calculation of neutral oxygen vacancies was 0.8 eV off. All those tests but the oxygen vacancies' had VASP's energies for the supercells, and not our DFT code's. The cells weren't relaxed again in our DFT code, which would usually change the energies only slightly."}, "notes": ["Charges from +1 to −1 were calculated, in a supercell of 60 atoms whose images lie 9.6 Å apart. There, at one mean-value k-point, away from Γ, VASP relaxed six defect structures with PBEsol, and then, with r²SCAN, the best at each charge that the defect held. A relaxation stops, often at its first step in the second functional, once it is predicted to gain under 4 meV more in the first or 8 meV in the second, and that gain is counted. One that runs out of steps may have up to 50 meV left. The size correction (after Kumagai and Oba) uses a static permittivity of 8.0 to 14.8 by axis.", "The remaining notes are on the crystal's structure and ground state.", "r²SCAN binds monovalent Cu in oxides too weakly against divalent Cu and the metal, by about 0.1 eV for each Cu atom in our test against measurement. So it makes Cu₂O unstable against CuO and Cu, though the real one is stable.", "r²SCAN puts Cu's and Ag's filled d levels too high, so such a compound's gap is typically 0.8 to 1.5 eV too narrow, and can close."], "caution": "Some of these results are doubtful; see the notes after them.", "values": {"host_band_gap_eV": 3.6, "stable_charges": [0, -1], "further_charges_may_be_stable": true, "transition_levels": [{"charges": "0/-1", "above_valence_band_eV": null, "below_conduction_band_eV": null}], "formation_energy_with_fermi_level_at_valence_band_top_eV": {"0": null, "-1": 1.17}, "formation_energy_with_fermi_level_in_mid_gap_eV": -0.63, "growth_for_these_energies": {"favours_the_defect": "most", "chemical_potentials_from_elements_at_0_K_eV": {"Mg": -4.4, "Sc": -7.33}, "in_equilibrium_with": ["the phases into which the crystal would decompose, in its place", "solid CuO from the Materials Project", "solid MgO from the Materials Project"]}}, "structure": {"cell": {"a": 3.216, "c": 17.031}, "sites": [["Cu", "3a", 0, 0, 0], ["Sc", "3b", 0, 0, 0.5], ["O", "6c", 0, 0, 0.107]], "relaxed_in": "r²SCAN", "starting_structure": "a measured one from the Crystallography Open Database"}, "ground_state": {"method": "r²SCAN", "program": "our DFT code", "energy_above_hull_meV_per_atom": 12, "magnetic_order": "none"}, "notes_on_the_results": {"notes": ["Aligned by the mean electrostatic potential, HSE06's valence-band top lies 0.71 eV below r²SCAN's, and its conduction-band bottom 0.38 eV above r²SCAN's, whose gap is 2.51 eV with the supercell's settings. Unless it is said below, a deep level stays put while those edges move, so its depth changes by that edge's shift.", "The formation energies and levels are from single points in our DFT code with r²SCAN, at the same k-point, on the structures that VASP relaxed: the perfect cell's and the defect's at a charge of −1. The elements' energies are our DFT code's too, as the chemical potentials are. The structures, the spins, the orbitals that decide which states count and the band masses are VASP's. So are r²SCAN's own gap and band edges above.", "The level (0/−1) isn't settled: at a charge of 0, no state was found that holds its hole, but with a calculated band mass of 5.2 free-electron masses that would be bound too tightly for a hydrogen-like model. It isn't known whether the defect can turn positive.", "At a charge of −1, it has 6 O at 2.11 Å, where Sc had 6 O at 2.12 Å.", "These energies put the crystal 12 meV per atom above its competing phases of other formulas, which is within the functional's error, so it is taken as level with them, which narrows the chemical potentials' range or fixes them.", "These further numbers aren't settled. With a calculated band mass of 5.2 free-electron masses, a hydrogen-like model would bind the hole at a charge of 0 by roughly 0.49 eV, though it doesn't hold for so tight an orbit.", "These numbers aren't settled, and are only for information. With the Fermi level at the valence-band top, the formation energy came out at 0.97 eV or less at a charge of 0. A bound isn't a run's energy, but that of the next charge with a weakly bound carrier added.", "O₂ is taken as no richer than at 1000 K and 1 bar, and all else is at 0 K. With the Fermi level less than 2.43 eV below the conduction-band bottom its energy is below zero, so it would form until it had pushed the Fermi level back.", "Only the nearest neighbours are listed, so longer bonds may be left out. HSE06 often makes so wide a gap too narrow, by a few tenths of an eV or, in the widest, by over 2 eV, so levels may lie further from one edge or both than is given, and one just inside the true gap may be missed. The edges' error also passes into the formation energies of charged states, and of those with a shallow or localised carrier."]}, "run_times": {"this_property": ["Our DFT code, r²SCAN single point, 3 runs: from 3 s (4 atoms, 196 k-points) to 24 s (60 atoms, 1 k-point, charged cell) on 4 vCPUs, summing to 39 s.", "Our DFT code, HSE06 single point with band energies, 2 runs (4 atoms, 196 k-points): 7 s (bands at 1 k-point) and 23 s (bands at 3 k-points) on 16 vCPUs (AMD EPYC).", "Our DFT code, r²SCAN single point with band energies (4 atoms, 432 k-points, bands at 4 k-points): 3 s on 4 vCPUs (AMD EPYC).", "Our DFT code, r²SCAN DFPT Γ-point phonons, permittivity and Born charges with their ground state (4 atoms, 338 k-points, further k-points of its own for the field's response): 13 s on 4 vCPUs (AMD EPYC).", "pydefect, finite-size charge corrections, 5 runs: 2 to 3 s each on 4 vCPUs (AMD EPYC), summing to 12 s.", "Its runs, timed or not, include those on the perfect crystal, and any on an element, but not those behind its hull of competing phases."]}}